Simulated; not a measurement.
{"series": "Decomposition of W(L)5 in the gas", "what_changes": "the ligand L", "about": "These values are gathered from the members' own records, and the series may have further members that aren't given here. A pair of members is compared in the methods that have both. The methods disagree on it if two put it in opposite orders, each by more than any stated margin, and it's otherwise too close to tell if one is within that margin. Signs are counted likewise. A percentage is null where the mean size is within the margin. Agreement between methods doesn't show that they're right.", "quantities": [{"quantity": "log10 of the forward rate per second of the first step of decomposition, or of a ceiling on it, at 300 °C", "methods_and_checks": ["Single points in Gaussian bases in the DFT code, on PBE0-D3(BJ) structures, for the single steps that a search with the learned potential OrbMol-v2 found likeliest. Saddles have transition-state theory's rates, and bonds that break without one a ceiling, from rejoining at every collision. The rates are for 10 Pa of the vapour in 100 Pa of N2, and are forward ones alone, so less is lost where the products rejoin. Surfaces, chains and routes of several steps aren't counted, and can be far faster. Against 5 measured rates of silanes' and aluminium alkyls' eliminations at high pressure, the rates were off by a mean factor of 18.1 in ωB97M-V, 19.8 in PBE0-D3(BJ) and 86.0 in r²SCAN-D4. As free-energy barriers, in ωB97M-V, 8 differences between them of over 0.2 eV (0.68 on average) were 29% off, and 100% had the right sign. So ωB97M-V missed our pass mark (tenfold, with differences under 50% off and 85% right in sign). No transition metal's rate was checked, nor the slowing at low pressure."], "members": [{"member": "WBr5", "note": "In ωB97M-V at 300 °C the fastest is WBr5 → WBr4 + Br, which has only a ceiling. Each channel is weighted by the share of the formula units that are in its reactant. Its own record has doubts.", "ωB97M-V": 0.2, "PBE0-D3(BJ)": -1.8, "r²SCAN-D4": -2.6, "ωB97M(2)": -2.3, "CCSD(T)": -1.4}, {"member": "WCl5", "note": "In ωB97M-V at 300 °C the fastest is WCl5 → WCl4 + Cl, which has only a ceiling. Each channel is weighted by the share of the formula units that are in its reactant. Its own record has doubts.", "ωB97M-V": -6.5, "PBE0-D3(BJ)": -7.7, "r²SCAN-D4": -8.8, "ωB97M(2)": -7.9, "CCSD(T)": -6.9}, {"member": "WF5", "note": "In ωB97M-V at 300 °C the fastest is WF5 → WF4 + F, which has only a ceiling. It's for single molecules, with no oligomer counted.", "ωB97M-V": -24.3, "PBE0-D3(BJ)": -25.1, "r²SCAN-D4": -26.7, "ωB97M(2)": -23.9, "CCSD(T)": -23.7}], "agreement": {"margin": 0.5, "all methods": {"on_each_member's_sign": {"agree": 2, "disagree": 0, "too_close_to_tell": 1}, "on_each_pair's_order": {"agree": 3, "disagree": 0}}, "PBE0-D3(BJ) against ωB97M-V": {"on_each_member's_sign": {"agree": 2, "disagree": 0, "too_close_to_tell": 1}, "on_each_pair's_order": {"agree": 3, "disagree": 0}, "mean_difference": -1.33, "mean_absolute_difference_as_percent_of_the_mean_size": 12.9, "mean_absolute_difference_in_changes_between_members_as_percent_of_their_mean_size": 4.9}, "r²SCAN-D4 against ωB97M-V": {"on_each_member's_sign": {"agree": 2, "disagree": 0, "too_close_to_tell": 1}, "on_each_pair's_order": {"agree": 3, "disagree": 0}, "mean_difference": -2.5, "mean_absolute_difference_as_percent_of_the_mean_size": 24.2, "mean_absolute_difference_in_changes_between_members_as_percent_of_their_mean_size": 2.0}, "ωB97M(2) against ωB97M-V": {"on_each_member's_sign": {"agree": 2, "disagree": 0, "too_close_to_tell": 1}, "on_each_pair's_order": {"agree": 3, "disagree": 0}, "mean_difference": -1.17, "mean_absolute_difference_as_percent_of_the_mean_size": 13.9, "mean_absolute_difference_in_changes_between_members_as_percent_of_their_mean_size": 11.8}, "CCSD(T) against ωB97M-V": {"on_each_member's_sign": {"agree": 2, "disagree": 0, "too_close_to_tell": 1}, "on_each_pair's_order": {"agree": 3, "disagree": 0}, "mean_difference": -0.467, "mean_absolute_difference_as_percent_of_the_mean_size": 8.4, "mean_absolute_difference_in_changes_between_members_as_percent_of_their_mean_size": 9.0}}}]}